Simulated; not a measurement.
{"formula": "Ba3Al2P4", "space_group": "Pnma", "property": "spin–orbit splittings at the band edges", "method": {"name": "r²SCAN with spin–orbit coupling", "program": "dft", "known_error": "In our tests on 11 semiconductors with no atom heavier than tellurium, r²SCAN's split-off energies were typically 5% under the measured ones (in Carrier and Wei, arXiv:cond-mat/0403409), while its gaps are usually too narrow, and its spin splittings have had only one test against measurement (Sakano et al., arXiv:1205.3005)."}, "notes": ["The bands, and so the gap, were made self-consistent with spin–orbit coupling, with no atom moved.", "The crystal has an inversion, which with time reversal keeps every level twofold, so no band's spins are split.", "Coordinates of k are in the reciprocal axes of the conventional cell.", "The remaining notes are on the crystal's structure and ground state.", "The gap in r²SCAN+rVV10 is typically 20 to 30% too narrow, by our tests."], "values": {"r²SCAN_gap_without_the_coupling_eV": 1.59, "r²SCAN_gap_with_the_coupling_eV": 1.59, "valence_top_at": "near k = (0, 0, 0.29)", "conduction_bottom_at": "Γ", "valence_spin_splitting_meV": 0, "valence_spin_splitting_coefficient_α_eV_Å": 0, "conduction_spin_splitting_meV": 0, "conduction_spin_splitting_coefficient_α_eV_Å": 0}, "structure": {"cell": {"a": 7.264, "b": 11.532, "c": 11.602}, "sites": [["Ba", "4c", 0.0963, 0.25, 0.2341], ["Ba", "8d", 0.0784, 0.0772, 0.8614], ["Al", "8d", 0.0582, 0.125, 0.536], ["P", "4c", 0.3074, 0.25, 0.4721], ["P", "4c", 0.4096, 0.25, 0.8308], ["P", "8d", 0.1531, 0.5568, 0.6128]], "relaxed_in": "r²SCAN+rVV10", "starting_structure": "a calculated one from the Materials Project"}, "ground_state": {"method": "r²SCAN+rVV10", "program": "dft", "energy_above_hull_meV_per_atom": 0, "magnetic_order": "none"}, "notes_on_the_results": {"notes": ["Without the coupling, neither edge is a threefold level that lies clear of the other bands, so no split-off energy is given.", "The remaining notes are on the crystal's structure and ground state.", "An estimate puts this formula's other structure higher. It rests on a stored DFT result in the DFT code's r²SCAN, shifted by a fit to the scale of the DFT code's r²SCAN+rVV10. Only the shift depends on a structure that a learned potential relaxed."]}, "run_times": {"this_property": ["r²SCAN single point (36 atoms, 12 k-points): 25 s on 4 vCPUs (AMD EPYC).", "r²SCAN single point (36 atoms, 54 k-points): 16 s on 16 vCPUs (AMD EPYC).", "r²SCAN single point with band energies, 2 runs (36 atoms, 12 k-points): 14 s (bands at 12 k-points) and 33 s (bands at 47 k-points) on 16 vCPUs (AMD EPYC).", "r²SCAN+SOC single point with band energies (36 atoms, 12 k-points, with a search for the band edges over many further k-points): 67 s on 16 vCPUs (AMD EPYC).", "Together these used 36 vCPU-minutes."]}}